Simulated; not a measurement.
{"kind": "a ferroelectric domain wall in a random alloy", "material": "Al₀.₅₇₄Zn₀.₂₁₃Ti₀.₂₁₃N", "phase": "wurtzite (P6₃mc), whose non-polar parent has flat hexagonal layers. That phase is assumed, and needn't be the stable one, nor switch in practice", "condition": "on its own relaxed lattice", "wall": "180° wall on (10-10), the zigzag inversion boundary IDB*", "method": "Plane-wave PAW DFT at 0 K, with no applied field and no zero-point energy, in the DFT code, whose builds are named with the runs below. The main method is r²SCAN+rVV10, on whose forces the structures were relaxed. The periodic cell has 216 sites and two walls, and is 25 Å long. It holds one random arrangement (number 1), with the guests spread evenly over the planes, and its lattice is the single domain's, relaxed in the host's shape. The wall's energy is the mean of four walls, from two cells in which the domains have changed places, so that the alloy's local preference for either domain cancels. One wall was then put at four places, 2.8 Å apart, which climbing elastic bands join, with the wall held flat, so that all the rows of atoms in one plane reverse together. A wall that moves row by row meets lower barriers. The learned potential PET-MAD proposed starts and steps. It relaxed 6 shaken copies of each single domain, 11 of each place of the wall and several starting paths for each band, and DFT tried the lowest. A copy of a single domain in which a row had reversed wasn't counted, though in a rich alloy one can be lower. The values in r²SCAN, PBEsol, LDA and HSE06 are single points on the main method's structures, stretched as each one's lattice of the pure host is, which tend to agree better than separate relaxations would. In a rich alloy the pure host's stretch leaves the other methods under stress. The DFT code's energies are on a shifted 2×2×1 k-mesh, at a cutoff of 540 eV (510 in HSE06). Its search for lower electronic states was on for each of those points, which were closed shells, without spin.", "numerical_checks": "One arrangement in a small cell is only a sample. Along one series of AlScN the wall's energy strayed from a smooth trend by up to about 20%. Barriers hold only for the cell that is named, since in AlN eight lone defects' effects on one changed by 100% of their mean size, on average, in a cell of twice the area.", "series": ["The 180° wall on (10-10), the zigzag inversion boundary IDB*, in AlN alloyed with Zn and Ti in the ratio 1:1, in arrangement 1, changing the share of its Al that is replaced", "The 180° wall on (10-10), the zigzag inversion boundary IDB*, in AlN with about 42% of its Al replaced, in arrangement 1, changing the guests"], "lab_check": "No measured barrier or binding energy was found, nor any directly measured wall energy, so those are unchecked. The main method met five of six marks on walls' structure and gap, which were set beforehand. At GaN's (10-10) wall one domain's Ga layers lie 7.5 pm along c from the other's N layers, against a measured 8 ± 1 (7% less), and the wall expands by 4.7 pm, against 0 ± 4, which is the miss (1.7% of the planes' spacing; Labat et al., doi:10.1021/acsnano.5b03857). That plane is lower than (11-20), as is seen. The gap there is unchanged within 0.4%, where luminescence suggests a fall of 0.55% (arXiv:1607.04036). That met its mark only barely, so small changes of a gap shouldn't be trusted. In GaN with 31% Sc, the steps between facing columns are 2% larger for the metals, and 15% smaller for N, than those imaged in a film that its authors modelled at that share (arXiv:2312.08645).", "doubts": ["Some of these results are doubtful; see the notes after them."], "wall_energy_mJ_per_m2": {"r²SCAN+rVV10": 214, "r²SCAN": 204, "PBEsol": 200, "LDA": 212, "HSE06": 198}, "mean_barrier_of_the_three_steps_in_both_directions_mJ_per_m2": {"r²SCAN+rVV10": 327, "r²SCAN": 327, "PBEsol": 294, "LDA": 306, "HSE06": 326}, "agreement": "The methods agree on the sign of the wall's energy, and span 7% of the largest value. The methods agree on the sign of the mean barrier to one step of the wall, and span 10% of the largest value.", "frame": "The wall lies in the xy plane, with the domain A above it and B below, and a step moves it upwards, so that B grows. From the non-polar parent, A's cations are shifted against its anions towards +x, and B's towards −x, and at a 90° wall both towards +z as well. A row is a line of atoms along x.", "steps": [{"band": 1, "cations_in_the_rows_that_reverse": {"Ti": 3, "Al": 7, "Zn": 2}, "barrier_upwards_and_downwards_eV": {"r²SCAN+rVV10": [2.074, 2.306], "r²SCAN": [2.086, 2.309], "PBEsol": [1.851, 2.092], "LDA": [1.881, 2.126], "HSE06": [2.128, 2.337]}}, {"band": 2, "cations_in_the_rows_that_reverse": {"Al": 6, "Zn": 3, "Ti": 3}, "barrier_upwards_and_downwards_eV": {"r²SCAN+rVV10": [2.074, 1.602], "r²SCAN": [2.078, 1.608], "PBEsol": [1.904, 1.455], "LDA": [1.939, 1.494], "HSE06": [2.053, 1.582]}}, {"band": 3, "cations_in_the_rows_that_reverse": {"Al": 7, "Zn": 3, "Ti": 2}, "barrier_upwards_and_downwards_eV": {"r²SCAN+rVV10": [1.523, 2.206], "r²SCAN": [1.52, 2.196], "PBEsol": [1.346, 1.98], "LDA": [1.409, 2.055], "HSE06": [1.477, 2.165]}}], "in_r²SCAN+rVV10": {"lattice_Å": {"a": 3.179, "c": 5.039}, "shift_between_the_domains_as_a_share_of_the_pure_host's": 0.993, "wall's_area_in_the_cell_Å2": 96.1, "pure_host's_wall_energy_mJ_per_m2": 257, "bonds_and_charges": {"about": "An ion's neighbours are the counter-ions within 1.27 times the mean of its three shortest bonds.", "in_a_single_domain": {"Al": {"ions_by_number_of_neighbours": {"4": 62}, "shortest_mean_longest_bond_Å": [1.788, 1.896, 1.999], "least_and_most_Bader_charge": [2.49, 2.5]}, "N": {"least_and_most_Bader_charge": [-2.5, -1.55]}, "Zn": {"ions_by_number_of_neighbours": {"4": 23}, "shortest_mean_longest_bond_Å": [1.95, 2.031, 2.161], "least_and_most_Bader_charge": [1.1, 1.13]}, "Ti": {"ions_by_number_of_neighbours": {"4": 23}, "shortest_mean_longest_bond_Å": [1.802, 1.929, 2.048], "least_and_most_Bader_charge": [2.01, 2.06]}}, "within_2.9_Å_of_the_walls": {"Al": {"ions_by_number_of_neighbours": {"4": 27}, "shortest_mean_longest_bond_Å": [1.8, 1.892, 1.989], "least_and_most_Bader_charge": [2.5, 2.5]}, "N": {"least_and_most_Bader_charge": [-2.5, -1.54]}, "Zn": {"ions_by_number_of_neighbours": {"4": 10}, "shortest_mean_longest_bond_Å": [1.937, 2.036, 2.461], "least_and_most_Bader_charge": [1.08, 1.13]}, "Ti": {"ions_by_number_of_neighbours": {"4": 11}, "shortest_mean_longest_bond_Å": [1.811, 1.927, 2.081], "least_and_most_Bader_charge": [2.03, 2.06]}}}}, "gap_on_the_k-mesh,_which_misses_Γ,_in_a_single_domain_and_with_the_walls_eV": {"r²SCAN+rVV10": [1.6, 1.24], "HSE06": [2.58, 2.18]}, "structure_in_r²SCAN+rVV10": {"about": "The atoms within 2.9 Å of the plane where the domains were joined, in Å.", "cell": [[10.078, 0.0, 0.0], [0.0, 9.538, 0.0], [-0.047, 1.553, 24.857]], "atoms": ["Ti -0.302 6.302 -1.825", "N 2.817 6.465 -1.881", "Al -0.305 0.023 -1.895", "N 2.627 -0.060 -1.862", "Al -0.367 3.187 -1.886", "N 2.830 3.159 -1.917", "Al 4.730 6.315 -1.858", "N 7.815 6.305 -1.905", "Zn 4.667 0.084 -1.890", "N 7.883 0.042 -1.746", "Al 4.728 3.188 -1.883", "N 7.829 3.188 -1.866", "Al 2.160 7.954 -0.964", "N 0.173 7.932 -0.889", "Ti 2.210 1.600 -0.988", "N 0.288 1.616 -1.105", "Zn 2.294 4.744 -0.912", "N 0.056 4.766 -0.877", "Ti 7.296 7.987 -1.012", "N 5.372 7.862 -0.952", "Al 7.206 1.639 -0.947", "N 5.346 1.687 -1.034", "Al 7.220 4.712 -0.989", "N 5.295 4.784 -0.961", "Al 0.348 7.944 1.014", "N 2.303 7.914 0.918", "Zn 0.219 1.644 0.953", "N 2.367 1.553 0.902", "Al 0.366 4.753 1.012", "N 2.210 4.864 1.020", "Ti 5.282 7.967 0.966", "N 7.274 8.023 0.970", "Zn 5.354 1.646 0.935", "N 7.496 1.620 0.909", "Al 5.348 4.757 0.921", "N 7.307 4.777 0.924", "Ti 2.786 9.583 1.851", "N -0.219 9.438 1.908", "Zn 2.854 3.239 1.948", "N -0.302 3.303 1.929", "Al 2.850 6.327 1.851", "N -0.280 6.378 1.877", "Al 7.972 9.649 1.856", "N 4.675 9.497 1.824", "Al 7.917 3.167 1.841", "N 4.874 3.291 1.889", "Ti 7.869 6.350 1.860", "N 4.783 6.336 1.844"]}, "notes_on_the_results": {"doubts": ["Band 1 didn't fully converge, and the largest force at its top is 0.05 eV/Å."]}, "run_times": ["r²SCAN+rVV10 relaxation of the unit cell, with starts or steps proposed by the learned potential PET-MAD, and its Berry phases (4 atoms): 26 s on 8 vCPUs (AMD EPYC).", "r²SCAN+rVV10 relaxations and elastic bands of a clean wall in the DFT code, with starts or steps proposed by the learned potential PET-MAD (36 atoms): 259 s on 8 vCPUs (AMD EPYC).", "r²SCAN+rVV10 single points, with a search for lower electronic states (36 atoms): 39 s on 8 vCPUs (AMD EPYC).", "r²SCAN+rVV10 relaxations of the alloy's two single domains, in the DFT code, with starts or steps proposed by the learned potential PET-MAD (216 atoms): 347 s on 16 vCPUs (AMD EPYC).", "r²SCAN+rVV10 relaxations of the alloy with the wall at one place, in the DFT code, with starts or steps proposed by the learned potential PET-MAD, 5 runs (216 atoms): 300 to 657 s each on 16 vCPUs (AMD EPYC, Intel Xeon).", "r²SCAN+rVV10 elastic bands of one step of the wall, in the DFT code, with starts or steps proposed by the learned potential PET-MAD, 3 runs (216 atoms): 2,187 to 7,924 s each on 16 vCPUs (AMD EPYC).", "r²SCAN+rVV10 single points, with a search for lower electronic states (216 atoms): 3,821 s on 16 vCPUs (AMD EPYC 9755).", "r²SCAN relaxation of the unit cell, with starts or steps proposed by the learned potential PET-MAD, and its Berry phases (4 atoms): 22 s on 8 vCPUs (AMD EPYC).", "r²SCAN single points, with a search for lower electronic states (216 atoms): 2,510 s on 16 vCPUs (Intel Xeon).", "PBEsol relaxation of the unit cell, with starts or steps proposed by the learned potential PET-MAD, and its Berry phases (4 atoms): 20 s on 8 vCPUs (AMD EPYC).", "PBEsol single points, with a search for lower electronic states (216 atoms): 509 s on 16 vCPUs (Intel Xeon).", "LDA relaxation of the unit cell, with starts or steps proposed by the learned potential PET-MAD, and its Berry phases (4 atoms): 17 s on 8 vCPUs (AMD EPYC).", "LDA single points, with a search for lower electronic states (216 atoms): 627 s on 16 vCPUs (AMD EPYC).", "HSE06 relaxation of the unit cell, with starts or steps proposed by the learned potential PET-MAD (4 atoms): 19 s on 8 vCPUs (AMD EPYC).", "HSE06 single points, with a search for lower electronic states (216 atoms): 10,342 s on 16 vCPUs (AMD EPYC)."]}